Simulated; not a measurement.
{"material": "V₃B₂ on Ga₂AsP(001)", "family": "metallic compounds on III–V and II–VI semiconductors", "design": {"semiconductor": "Ga2AsP", "face": "(001)", "contact": "V3B2"}, "name": "V₃B₂ on Ga₂AsP(001)", "semiconductor": "Ga2AsP", "semiconductor_face": "(001)", "contact": "V3B2", "contact_structure": "relaxed from COD 1510850", "contact_space_group": "P4/mbm", "spin": "none, so any magnetic order is left out", "terminating_element": null, "segregated_element": null, "method": "Periodic cells of alternating semiconductor and contact, each with two interfaces and its own orientation of the contact, which takes the strain. The learned potential PET-MAD chose each cell's endings and arrangement. Our DFT code then relaxed all but the semiconductor's middle in r²SCAN (PAW, 480 eV). A barrier joins r²SCAN's Fermi level to the bulk's HSE06 band edges through the electrostatic potential in that middle, with spin–orbit coupling in the valence edge. It and the interface energy are means of the cell's two interfaces. The interface energy is against the bulk semiconductor and the strained contact, whose strain energy is the learned potential's, at the chemical potentials given, which are in the middle of any range that is left free, and against the pure element for any added atoms. That with no reservoir has each cell at the potentials that favour it least, of those that the two crystals allow with the difference between the two mixed elements held as given. A relaxation has settled once its forces are under 0.12 eV/Å and the next step promises under 0.03 eV, or once they are under 0.35 eV/Å and two steps have gained under 0.03 eV.", "check_against_measurements": {"summary": "This method failed its comparison with measurements on such contacts. Against 47 published barriers of cleanly laid contacts on III–V crystals, nearly all pure metals and two on an antimony-covered face, it was 0.30 eV off (root mean square), and 0.19 eV too low on average. The difference between two contacts on one crystal was 0.22 eV off, which is worse than the 0.17 eV of predicting none, though the difference between two semiconductors under one metal did beat that. These compounds, the ordered alloys and interface energies are unchecked. So these values are this method's, and aren't known to be a real contact's.", "properties": {}}, "notes": ["with one cell, the barrier is that of the arrangement found, and another search could give a different one", "arsenic's chemical potential is against its layers as r²SCAN relaxed them, which lie much further apart than in grey arsenic", "every interface is clean and at 0 K; the search lets the outer 3 to 4 Å of each crystal mix, which for a reactive metal can take up most or all of the contact, as that may be only 11 Å thick", "the search is short and can miss the lowest arrangement, and the barriers have no image lowering or band bending", "the k-mesh is shifted to leave out the zone's centre, so states at a band's very edge aren't sampled; a negative barrier means that the Fermi level lies in the band, and its size is rough", "VASP supplied the band edges' small steps from the k-mesh to the true extrema, and the spin–orbit shift", "the two mixed elements' chemical potentials differ as the energies of formation of GaAs and GaP do, or as nearly as the contact allows", "Ga₂AsP is an ordered crystal, which stands for the alloy with equal parts"], "caution": "Some of these results are doubtful; see the notes after them.", "electron_barrier_eV": 0.85, "hole_barrier_eV": 0.96, "hse06_band_gap_eV": 1.81, "interface_energy_J_per_m2": 1.05, "interface_energy_with_no_reservoir_J_per_m2": 1.97, "values_are": "means over the cells", "cells_without_a_result": 0, "barrier_standard_error_eV": 0.26, "barrier_standard_error_is": "from the difference between a cell's two interfaces", "chemical_potentials_against_the_elements_eV": {"Ga": -0.44, "As": -0.44, "P": -0.59, "V": -0.66, "B": -0.99}, "cells": [{"contact_face": "(001)", "contact_strains_percent": [-2.5, -2.5], "area_angstrom2": 61.8, "formula": "As20B32Ga36P20V56", "electron_barrier_eV": 0.85, "hole_barrier_eV": 0.96, "interface_energy_J_per_m2": 1.05, "rough_electron_barriers_at_the_semiconductors_upper_and_lower_faces_from_the_field_in_its_middle_eV": [0.59, 1.11], "k_mesh": [4, 4, 1], "largest_force_eV_per_angstrom": 0.098, "relaxation_settled": true, "thickest_mixed_layer_angstrom": 0.0, "contact_atoms": 88, "contact_atoms_over_3.6_angstrom_from_the_semiconductors": 56, "structure_from_the_learned_potential": {"lattice_angstrom": [[7.861, 0.0, 0.0], [0.0, 7.861, 0.0], [-1.975, -1.155, 39.897]], "species": ["V", "V", "V", "V", "V", "V", "V", "V", "B", "B", "B", "B", "B", "B", "B", "B", "V", "V", "V", "V", "V", "V", "V", "V", "V", "V", "V", "V", "P", "P", "P", "P", "Ga", "Ga", "Ga", "Ga", "As", "As", "As", "As", "Ga", "Ga", "Ga", "Ga", "P", "P", "P", "P", "Ga", "Ga", "Ga", "Ga", "As", "As", "As", "As", "Ga", "Ga", "Ga", "Ga", "P", "P", "P", "P", "Ga", "Ga", "Ga", "Ga", "As", "As", "As", "As", "Ga", "Ga", "Ga", "Ga", "P", "P", "P", "P", "Ga", "Ga", "Ga", "Ga", "As", "As", "As", "As", "Ga", "Ga", "Ga", "Ga", "P", "P", "P", "P", "Ga", "Ga", "Ga", "Ga", "As", "As", "As", "As", "V", "V", "V", "V", "V", "V", "V", "V", "B", "B", "B", "B", "V", "B", "B", "B", "B", "V", "V", "V", "V", "V", "V", "V", "V", "V", "V", "V", "B", "B", "B", "B", "B", "B", "V", "V", "V", "V", "B", "B", "V", "V", "V", "V", "V", "V", "V", "V", "B", "B", "B", "B", "B", "B", "V", "V", "V", "V", "B", "B"], "cartesian_positions_angstrom": [[0.008, 3.68, -16.768], [3.938, 7.611, -16.768], [0.01, 6.487, -16.769], [3.94, 2.556, -16.769], [2.537, 5.083, -16.765], [6.467, 1.152, -16.765], [5.34, 5.085, -16.764], [1.41, 1.154, -16.764], [6.988, 5.086, -15.24], [0.892, 5.086, -15.239], [3.058, 1.155, -15.24], [4.822, 1.156, -15.239], [3.938, 5.961, -15.234], [0.008, 2.03, -15.234], [0.008, 0.268, -15.229], [3.938, 4.199, -15.229], [1.978, 3.118, -15.237], [5.908, 7.049, -15.237], [5.9, 3.119, -15.237], [1.97, 7.05, -15.237], [0.01, 3.715, -13.804], [3.94, 7.646, -13.804], [5.316, 5.08, -13.77], [1.385, 1.149, -13.769], [2.559, 5.08, -13.768], [6.49, 1.149, -13.768], [0.009, 6.458, -13.77], [3.939, 2.527, -13.77], [5.834, 7.038, -12.622], [2.044, 7.041, -12.621], [1.904, 3.107, -12.622], [5.975, 3.11, -12.621], [0.008, 0.196, -11.372], [3.938, 4.125, -11.372], [3.937, 7.867, -11.128], [0.007, 3.937, -11.128], [0.001, 6.01, -9.834], [3.931, 2.079, -9.834], [-0.0, 1.98, -9.683], [3.93, 5.91, -9.683], [5.852, 1.961, -8.306], [2.008, 1.96, -8.308], [5.938, 5.89, -8.308], [1.922, 5.892, -8.307], [5.889, -0.004, -6.964], [5.901, 3.927, -6.963], [1.971, 7.857, -6.964], [1.959, 3.927, -6.964], [0.0, 0.0, -5.61], [7.861, 3.931, -5.61], [3.93, 7.862, -5.61], [3.93, 3.931, -5.61], [0.0, 1.965, -4.171], [0.0, 5.896, -4.171], [3.93, 1.965, -4.171], [3.93, 5.896, -4.171], [5.896, 1.965, -2.731], [5.896, 5.896, -2.731], [1.965, 1.965, -2.731], [1.965, 5.896, -2.731], [5.896, 0.0, -1.39], [5.896, 3.931, -1.39], [1.965, 7.862, -1.39], [1.965, 3.931, -1.39], [0.0, 0.0, -0.048], [7.861, 3.931, -0.048], [3.93, 7.862, -0.048], [3.93, 3.931, -0.048], [0.0, 1.965, 1.39], [0.0, 5.896, 1.39], [3.93, 1.965, 1.39], [3.93, 5.896, 1.39], [5.896, 1.965, 2.83], [5.896, 5.896, 2.83], [1.965, 1.965, 2.83], [1.965, 5.896, 2.83], [5.896, 0.0, 4.172], [5.896, 3.931, 4.172], [1.965, 7.862, 4.172], [1.965, 3.931, 4.172], [0.0, 0.0, 5.513], [7.861, 3.931, 5.513], [3.93, 7.862, 5.513], [3.93, 3.931, 5.513], [-0.001, 1.965, 6.965], [-0.001, 5.896, 6.965], [3.929, 1.965, 6.965], [3.93, 5.895, 6.965], [1.964, 5.902, 8.389], [5.895, 5.893, 8.389], [1.964, 1.962, 8.389], [5.895, 1.971, 8.389], [5.894, 7.862, 9.724], [1.964, 3.931, 9.724], [5.896, 3.931, 9.761], [1.965, 0.0, 9.761], [3.921, 3.93, 11.052], [7.851, 7.861, 11.052], [3.94, 7.86, 11.055], [0.009, 3.929, 11.055], [3.931, 5.895, 12.623], [0.001, 1.964, 12.623], [3.931, 1.966, 12.624], [0.001, 5.897, 12.624], [7.291, 7.86, 14.058], [3.361, 3.929, 14.058], [4.497, 7.859, 14.059], [0.566, 3.929, 14.059], [1.966, 6.456, 14.079], [5.896, 5.333, 14.079], [5.897, 2.525, 14.079], [1.966, 1.402, 14.079], [5.894, 6.984, 15.501], [1.964, 3.053, 15.501], [5.894, 0.874, 15.501], [1.964, 4.805, 15.501], [-0.0, 5.895, 15.519], [2.844, 7.86, 15.503], [1.087, 7.859, 15.503], [5.017, 3.928, 15.503], [6.774, 3.929, 15.503], [3.93, 1.964, 15.519], [-0.0, 1.963, 15.521], [3.93, 5.894, 15.521], [5.896, 5.333, 17.045], [1.965, 1.402, 17.045], [5.894, 2.525, 17.044], [1.964, 6.455, 17.044], [7.297, 7.861, 17.048], [3.367, 3.93, 17.048], [4.491, 7.859, 17.048], [0.561, 3.928, 17.048], [5.894, 0.875, 18.567], [1.964, 4.806, 18.567], [5.02, 3.929, 18.566], [1.089, 7.86, 18.566], [2.842, 7.86, 18.567], [6.772, 3.929, 18.567], [3.93, 1.964, 18.565], [-0.0, 5.895, 18.565], [-0.001, 1.963, 18.566], [3.93, 5.893, 18.566], [1.964, 3.052, 18.568], [5.895, 6.982, 18.568], [5.894, 2.526, 20.089], [1.964, 6.457, 20.089], [3.367, 3.93, 20.089], [7.297, 7.861, 20.089], [4.492, 7.859, 20.089], [0.561, 3.928, 20.089], [1.965, 1.4, 20.089], [5.896, 5.331, 20.089], [5.894, 0.875, 21.607], [1.964, 4.805, 21.607], [5.019, 3.929, 21.608], [1.088, 7.859, 21.608], [2.843, 7.859, 21.608], [6.773, 3.929, 21.608], [3.93, 1.964, 21.612], [-0.001, 5.895, 21.612], [-0.001, 1.962, 21.612], [3.93, 5.893, 21.612], [1.964, 3.052, 21.609], [5.894, 6.982, 21.609]]}, "structure_relaxed_in_r2scan": {"lattice_angstrom": [[7.861, 0.0, 0.0], [0.0, 7.861, 0.0], [-1.971, -1.111, 39.878]], "species": ["V", "V", "V", "V", "V", "V", "V", "V", "B", "B", "B", "B", "B", "B", "B", "B", "V", "V", "V", "V", "V", "V", "V", "V", "V", "V", "V", "V", "P", "P", "P", "P", "Ga", "Ga", "Ga", "Ga", "As", "As", "As", "As", "Ga", "Ga", "Ga", "Ga", "P", "P", "P", "P", "Ga", "Ga", "Ga", "Ga", "As", "As", "As", "As", "Ga", "Ga", "Ga", "Ga", "P", "P", "P", "P", "Ga", "Ga", "Ga", "Ga", "As", "As", "As", "As", "Ga", "Ga", "Ga", "Ga", "P", "P", "P", "P", "Ga", "Ga", "Ga", "Ga", "As", "As", "As", "As", "Ga", "Ga", "Ga", "Ga", "P", "P", "P", "P", "Ga", "Ga", "Ga", "Ga", "As", "As", "As", "As", "V", "V", "V", "V", "V", "V", "V", "V", "B", "B", "B", "B", "V", "B", "B", "B", "B", "V", "V", "V", "V", "V", "V", "V", "V", "V", "V", "V", "B", "B", "B", "B", "B", "B", "V", "V", "V", "V", "B", "B", "V", "V", "V", "V", "V", "V", "V", "V", "B", "B", "B", "B", "B", "B", "V", "V", "V", "V", "B", "B"], "cartesian_positions_angstrom": [[0.006, 3.647, -16.742], [3.936, 7.577, -16.742], [0.005, 6.436, -16.744], [3.936, 2.505, -16.744], [2.538, 5.04, -16.74], [6.468, 1.11, -16.74], [5.334, 5.04, -16.74], [1.404, 1.11, -16.74], [6.988, 5.041, -15.22], [0.883, 5.041, -15.22], [3.058, 1.11, -15.22], [4.814, 1.11, -15.22], [3.936, 5.906, -15.195], [0.005, 1.976, -15.195], [0.005, 0.226, -15.213], [3.936, 4.156, -15.213], [1.975, 3.068, -15.202], [5.905, 6.999, -15.202], [5.896, 3.068, -15.201], [1.966, 6.999, -15.201], [0.005, 3.666, -13.783], [3.935, 7.597, -13.783], [5.34, 5.016, -13.742], [1.41, 1.085, -13.742], [2.531, 5.016, -13.742], [6.462, 1.085, -13.742], [0.005, 6.417, -13.74], [3.935, 2.487, -13.74], [5.828, 6.949, -12.57], [2.043, 6.95, -12.57], [1.897, 3.019, -12.569], [5.974, 3.019, -12.57], [0.006, 0.288, -11.442], [3.936, 4.219, -11.442], [3.936, 7.978, -11.186], [0.006, 4.047, -11.185], [0.003, 6.087, -9.83], [3.933, 2.156, -9.83], [0.002, 2.056, -9.71], [3.933, 5.987, -9.71], [5.865, 1.988, -8.318], [1.999, 1.988, -8.318], [5.93, 5.919, -8.318], [1.935, 5.919, -8.318], [5.891, 0.021, -6.955], [5.901, 3.952, -6.955], [1.971, 7.883, -6.955], [1.961, 3.952, -6.955], [0.0, 0.0, -5.61], [7.861, 3.931, -5.61], [3.93, 7.862, -5.61], [3.93, 3.931, -5.61], [0.0, 1.965, -4.171], [0.0, 5.896, -4.171], [3.93, 1.965, -4.171], [3.93, 5.896, -4.171], [5.896, 1.965, -2.731], [5.896, 5.896, -2.731], [1.965, 1.965, -2.731], [1.965, 5.896, -2.731], [5.896, 0.0, -1.39], [5.896, 3.931, -1.39], [1.965, 7.862, -1.39], [1.965, 3.931, -1.39], [0.0, 0.0, -0.048], [7.861, 3.931, -0.048], [3.93, 7.862, -0.048], [3.93, 3.931, -0.048], [0.0, 1.965, 1.39], [0.0, 5.896, 1.39], [3.93, 1.965, 1.39], [3.93, 5.896, 1.39], [5.896, 1.965, 2.83], [5.896, 5.896, 2.83], [1.965, 1.965, 2.83], [1.965, 5.896, 2.83], [5.896, 0.0, 4.172], [5.896, 3.931, 4.172], [1.965, 7.862, 4.172], [1.965, 3.931, 4.172], [0.0, 0.0, 5.513], [7.861, 3.931, 5.513], [3.93, 7.862, 5.513], [3.93, 3.931, 5.513], [0.0, 1.965, 6.952], [-0.0, 5.896, 6.952], [3.93, 1.965, 6.952], [3.931, 5.896, 6.952], [1.965, 5.889, 8.39], [5.896, 5.903, 8.391], [1.965, 1.972, 8.39], [5.896, 1.958, 8.39], [5.896, 7.862, 9.737], [1.965, 3.931, 9.737], [5.896, 3.931, 9.723], [1.966, -0.0, 9.723], [3.946, 3.929, 11.054], [7.877, 7.86, 11.054], [3.914, 7.859, 11.054], [-0.016, 3.929, 11.054], [3.93, 5.895, 12.572], [-0.0, 1.964, 12.572], [3.93, 1.965, 12.572], [-0.0, 5.895, 12.572], [7.327, 7.86, 14.078], [3.397, 3.929, 14.078], [4.464, 7.86, 14.078], [0.533, 3.929, 14.078], [1.965, 6.456, 14.081], [5.895, 5.33, 14.082], [5.895, 2.525, 14.081], [1.965, 1.399, 14.082], [5.895, 6.985, 15.498], [1.965, 3.054, 15.498], [5.895, 0.871, 15.499], [1.965, 4.802, 15.499], [-0.001, 5.894, 15.568], [2.841, 7.858, 15.521], [1.089, 7.858, 15.521], [5.02, 3.928, 15.521], [6.771, 3.928, 15.521], [3.93, 1.963, 15.568], [0.0, 1.963, 15.568], [3.931, 5.894, 15.568], [5.895, 5.328, 17.055], [1.965, 1.398, 17.055], [5.896, 2.528, 17.056], [1.965, 6.458, 17.056], [7.295, 7.858, 17.059], [3.365, 3.927, 17.059], [4.496, 7.858, 17.059], [0.565, 3.928, 17.059], [5.896, 0.876, 18.579], [1.965, 4.806, 18.58], [5.017, 3.929, 18.58], [1.087, 7.86, 18.58], [2.843, 7.86, 18.58], [6.774, 3.929, 18.58], [3.93, 1.963, 18.575], [0.0, 5.894, 18.575], [-0.0, 1.963, 18.575], [3.93, 5.894, 18.575], [1.965, 3.049, 18.579], [5.895, 6.98, 18.579], [5.896, 2.523, 20.1], [1.965, 6.454, 20.1], [3.369, 3.928, 20.094], [7.299, 7.859, 20.094], [4.492, 7.859, 20.094], [0.562, 3.929, 20.094], [1.965, 1.403, 20.097], [5.895, 5.334, 20.097], [5.896, 0.876, 21.619], [1.965, 4.807, 21.619], [5.016, 3.928, 21.616], [1.086, 7.859, 21.616], [2.844, 7.859, 21.616], [6.774, 3.928, 21.616], [3.931, 1.962, 21.628], [0.001, 5.893, 21.628], [-0.001, 1.962, 21.628], [3.929, 5.893, 21.628], [1.965, 3.05, 21.616], [5.895, 6.981, 21.616]]}}], "notes_on_the_results": {"notes": ["in cell 1 the two interfaces together are rich in the semiconductor's anions, as the search could choose among a face's endings and add atoms; a real contact with fewer to draw on could have another barrier", "the search could add or remove atoms at the chemical potentials given, as if from a reservoir, and the interface energy includes what that gained; had the two crystals been their only source, with pure elements left over or the alloy's proportions shifted, the same cells would give 1.97 J/m², or less if those elements reacted in turn", "along (001) this ordered alloy is a stack of pure planes, and the search tried only three of each face's four endings, so which parent compound's layer meets the contact, and a surplus of up to a plane, may come from that limit or from only a slight preference"]}, "run_times": ["structure search with the learned potential PET-MAD, 2 runs (164 to 248 atoms): 1,014 to 2,650 s each on 16 vCPUs (AMD EPYC).", "r²SCAN relaxation in our DFT code (164 atoms): 155 s on 16 vCPUs (AMD EPYC).", "r²SCAN single point in our DFT code (164 atoms): 744 s on 16 vCPUs (AMD EPYC)."]}